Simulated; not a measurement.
{"material": "amorphous SiO₂/largely crystalline HfO₂ with an oxide layer of 75% Sn and 25% Ti", "family": "dipole layers between amorphous silica and largely crystalline hafnia", "design": {"dopant": "Ti", "codopant": "Sn", "share": 75}, "added_cations_1e14_per_cm2": {"Sn": 5.44, "Ti": 1.81}, "method": "Learned potentials made this structure. NEP89 quenched the two films, and PET-MAD relaxed them, and then, with every mass set to 25 u, melted the middle of the stack at 5000 K, held it at 3200 K for 4.5 ps, cooled it to 1400 K in 9 ps and then to 100 K, and relaxed it. r²SCAN at 500 eV (PAW, Γ point, dipole correction) then relaxed it for up to 12 steps, towards 0.12 eV/Å. Atoms tagged 0 stayed where the potentials put them, and those tagged 2 moved as one body. The undoped stacks' and crystalline oxides' values were calculated beforehand in the DFT code, with the same PAW files. A threshold shift is the vacuum step of a blank, which is the same stack with a layer of HfO₂, less this stack's.", "check_against_measurements": "This method missed its check: for six elements, differences between mean shifts were 0.32 V off, where 0.25 was allowed and predicting no change gives 0.44. That supports a large change's direction, and not its size. The other quantities are unchecked. No measured shift was compared for Sn. Measured with Ti alone, in other stacks: about +0.25 V for 1 nm of its oxide (Maeng et al., Applied Physics Letters 96, 082905, 2010).", "limits": "There is no silicon channel, gate metal or fixed charge, and the layer was put at the interface by hand. The potentials have no explicit long-range electrostatics. PET-MAD's energies favour large dipoles more than r²SCAN's do, so it probably exaggerates differences between layers. The slab's free faces can set its gap. The melt's height is fixed by an assumed volume for each oxide, which the added thickness mostly repeats.", "note": "This is one small glass. Its step scatters from glass to glass by 0.6 to 1.2 V, depending on the layer, so only the mean of many is a prediction. A state's shares are as the DFT code divides it among the atoms, and another division would give other shares.", "zero_of_the_shifts": "The blank only adds HfO₂ to HfO₂, which should shift nothing, yet its vacuum step lies 0.26 ± 0.05 V from that of the stack with no layer, for an unknown cause. So the zero of these shifts is unsure by about that much, and those from the blank were mostly more negative than the measured ones. This layer's mean shift is negative from the blank and positive from the stack with no layer, so the calculation doesn't show which way it moves a threshold.", "threshold_shift_of_all_cells_V": {"mean": -0.177, "standard_error": 0.064, "cells": 120, "mean_from_the_stack_with_no_layer": 0.059}, "r2SCAN": {"vacuum_step_hafnia_less_silica_eV": -1.933, "slab_gap_eV": 2.98, "highest_filled_state_shares": {"O": 0.96, "Si": 0.0, "Hf": 0.02, "Ti": 0.0, "Sn": 0.02}, "lowest_empty_state_shares": {"O": 0.22, "Si": 0.0, "Hf": 0.04, "Ti": 0.68, "Sn": 0.05}, "threshold_shift_V": 0.917, "largest_force_left_eV_per_angstrom": 0.098, "dopants": {"Sn": {"effective_coordination_number": 4.97, "oxygen_bond_angstrom": 2.03, "share_of_its_oxygens_on_Si": 0.32, "share_of_its_oxygens_on_Hf": 0.4}, "Ti": {"effective_coordination_number": 4.0, "oxygen_bond_angstrom": 1.862, "share_of_its_oxygens_on_Si": 0.11, "share_of_its_oxygens_on_Hf": 0.44}}, "Si_O_Si_bridges": 44, "oxygens_on_one_Si": 8, "O_O_bonds": 0}, "structure_from_the_learned_potentials": {"cell_angstrom": [10.5, 10.5, 29.0], "elements": "O Si O O O Si Si Si Si O O Si O O O O Si O O O O O O Si O Si O O O O O Si O O O O Si O O Si O O Si O Si Si O O O Si Si Si Si O Si Si O Si O O O Si Si O O O O O O O O O O Hf O O O Hf Hf Hf O O O Hf O O O O Hf Hf Hf Hf O Hf Hf O O O O O Hf Hf O O O Hf Hf Hf O O O O O O O Hf O O O O O O O Hf O O Hf Hf Hf O O Hf O O O O Hf O O O O O O Hf Ti O O O O Sn O O Sn O Sn O O Sn O Sn O O O O Ti O O Sn", "tags": "100111011111110000011000110101110111101010111000010100011101000001110001222211122121211111112122112221212221222211121112211212122111221122112212111111111111111111111111", "positions_angstrom": [[4.572, 3.687, 13.24], [4.524, 10.298, 5.783], [1.972, 4.996, 6.329], [3.381, 1.481, 12.861], [1.538, 4.859, 10.455], [3.354, 3.008, 12.384], [3.104, 3.962, 6.899], [9.778, 6.588, 13.572], [6.159, 8.844, 10.866], [0.979, 8.759, 9.904], [8.454, 6.609, 12.623], [9.487, 9.485, 13.983], [1.86, 3.607, 12.712], [7.546, 3.05, 10.362], [4.598, 0.019, 7.421], [3.506, 0.895, 5.12], [0.924, 6.164, 6.794], [7.426, 4.479, 6.176], [9.435, 8.549, 8.493], [0.486, 5.797, 12.83], [8.748, 0.12, 9.802], [1.912, 10.171, 6.725], [0.801, 6.593, 8.363], [9.848, 1.529, 6.127], [10.318, 8.081, 13.935], [8.255, 6.744, 11.024], [3.828, 8.836, 5.559], [8.696, 1.495, 12.021], [4.62, 3.964, 6.232], [9.884, 3.795, 11.558], [3.9, 5.932, 10.743], [0.008, 7.652, 9.287], [3.237, 8.404, 8.078], [3.17, 10.247, 9.875], [7.564, 8.114, 10.571], [0.125, 3.112, 15.694], [2.114, 9.407, 10.831], [7.57, 10.186, 7.376], [7.615, 3.678, 12.931], [2.565, 8.672, 6.603], [6.651, 10.298, 11.41], [9.697, 3.078, 6.534], [8.456, 3.046, 11.722], [2.819, 8.18, 11.592], [3.922, 7.067, 11.944], [2.15, 1.126, 6.003], [9.974, 0.565, 7.44], [9.91, 5.659, 6.41], [6.497, 2.114, 6.763], [3.116, 4.683, 10.016], [7.138, 0.727, 6.193], [8.27, 0.092, 11.368], [8.919, 4.444, 6.882], [8.658, 4.427, 8.501], [4.135, 9.626, 8.706], [7.34, 4.337, 9.419], [5.428, 9.032, 9.44], [0.8, 4.521, 11.873], [6.092, 4.233, 8.378], [1.404, 10.3, 11.963], [2.488, 2.455, 6.899], [8.942, 10.105, 8.259], [6.124, 3.7, 6.835], [1.508, 7.546, 6.12], [8.492, 1.073, 5.348], [7.288, 5.595, 10.423], [8.95, 9.59, 12.455], [9.734, 6.748, 10.378], [3.309, 4.565, 8.364], [6.03, 0.002, 5.247], [0.724, 1.404, 5.27], [3.617, 3.32, 10.784], [3.658, 2.692, 22.062], [5.408, 3.809, 22.343], [0.161, 5.219, 21.862], [5.401, 5.18, 23.812], [8.882, 6.659, 19.935], [7.24, 0.431, 19.776], [7.104, 5.465, 19.716], [7.161, 1.226, 23.453], [7.159, 10.469, 21.871], [3.446, 9.54, 18.064], [1.907, 10.43, 23.825], [5.234, 2.743, 18.447], [7.155, 7.943, 22.054], [5.418, 9.325, 19.979], [1.947, 9.292, 20.164], [0.4, 4.133, 18.216], [1.874, 8.01, 18.233], [3.602, 0.186, 19.779], [0.098, 5.486, 19.751], [1.971, 2.858, 18.724], [3.646, 5.22, 21.862], [9.053, 2.796, 18.232], [8.912, 3.808, 22.346], [8.905, 5.182, 23.813], [3.578, 4.1, 18.34], [5.414, 4.054, 20.248], [8.913, 10.43, 23.823], [5.408, 10.431, 23.826], [5.406, 9.061, 22.353], [3.732, 5.548, 19.751], [3.655, 10.468, 21.869], [1.873, 1.368, 20.124], [0.16, 2.693, 22.064], [3.652, 6.471, 23.447], [1.909, 3.81, 22.35], [0.232, 0.154, 19.746], [0.16, 10.47, 21.865], [0.154, 7.944, 22.057], [5.412, 2.373, 23.873], [1.901, 7.623, 23.877], [8.878, 4.075, 20.049], [5.52, 6.64, 19.963], [3.472, 1.582, 18.198], [3.66, 1.223, 23.453], [8.63, 4.581, 17.196], [10.488, 6.744, 17.883], [5.222, 6.373, 16.074], [1.911, 2.372, 23.88], [5.406, 7.62, 23.875], [3.578, 9.661, 14.562], [6.639, 0.979, 14.339], [7.153, 6.473, 23.442], [2.238, 7.925, 16.292], [7.151, 5.219, 21.858], [5.422, 8.132, 18.286], [8.906, 9.061, 22.349], [0.16, 1.222, 23.453], [0.421, 1.588, 17.985], [6.218, 4.6, 18.033], [8.93, 8.143, 18.536], [7.162, 2.694, 22.059], [8.902, 7.623, 23.874], [8.921, 9.325, 20.217], [1.863, 4.097, 20.293], [1.904, 9.061, 22.35], [3.654, 7.944, 22.063], [0.079, 0.198, 14.395], [1.964, 5.199, 15.881], [1.905, 5.181, 23.824], [8.91, 2.373, 23.88], [5.331, 1.33, 19.943], [0.154, 6.475, 23.447], [0.164, 1.428, 16.014], [5.575, 9.299, 16.552], [8.802, 1.382, 16.584], [7.188, 2.155, 18.558], [7.552, 9.773, 18.113], [0.023, 5.127, 16.361], [2.097, 1.011, 15.744], [7.214, 7.049, 17.964], [3.323, 6.555, 15.373], [5.443, 1.398, 16.731], [7.132, 0.182, 16.134], [5.336, 7.888, 11.873], [3.755, 7.02, 18.296], [6.178, 2.81, 13.934], [6.452, 3.989, 15.482], [2.138, 0.224, 13.74], [1.825, 6.56, 19.755], [9.101, 1.354, 19.842], [3.638, 6.49, 13.425], [8.41, 9.424, 15.191], [6.768, 5.359, 16.475], [9.332, 5.901, 14.977], [0.153, 9.292, 18.218], [3.901, 0.054, 16.323]]}, "structure_after_r2SCAN": {"cell_angstrom": [10.5, 10.5, 29.0], "elements": "O Si O O O Si Si Si Si O O Si O O O O Si O O O O O O Si O Si O O O O O Si O O O O Si O O Si O O Si O Si Si O O O Si Si Si Si O Si Si O Si O O O Si Si O O O O O O O O O O Hf O O O Hf Hf Hf O O O Hf O O O O Hf Hf Hf Hf O Hf Hf O O O O O Hf Hf O O O Hf Hf Hf O O O O O O O Hf O O O O O O O Hf O O Hf Hf Hf O O Hf O O O O Hf O O O O O O Hf Ti O O O O Sn O O Sn O Sn O O Sn O Sn O O O O Ti O O Sn", "tags": "100111011111110000011000110101110111101010111000010100011101000001110001222211122121211111112122112221212221222211121112211212122111221122112212111111111111111111111111", "positions_angstrom": [[4.643, 3.615, 13.254], [4.524, 10.298, 5.783], [1.972, 4.996, 6.329], [3.538, 1.421, 12.587], [1.632, 4.902, 10.471], [3.469, 2.992, 12.296], [3.104, 3.962, 6.899], [9.792, 6.554, 13.468], [6.197, 8.863, 10.849], [1.002, 8.728, 9.882], [8.446, 6.621, 12.571], [9.625, 9.411, 13.84], [1.945, 3.513, 12.639], [7.589, 3.002, 10.315], [4.598, 0.019, 7.421], [3.506, 0.895, 5.12], [0.924, 6.164, 6.794], [7.426, 4.479, 6.176], [9.435, 8.549, 8.493], [0.468, 5.651, 12.83], [8.775, 0.144, 9.778], [1.912, 10.171, 6.725], [0.801, 6.593, 8.363], [9.848, 1.529, 6.127], [10.45, 8.01, 13.763], [8.247, 6.736, 10.97], [3.828, 8.836, 5.559], [8.791, 1.473, 11.992], [4.62, 3.964, 6.232], [9.995, 3.71, 11.415], [3.963, 6.064, 10.588], [0.005, 7.646, 9.276], [3.237, 8.404, 8.078], [3.148, 10.303, 9.809], [7.567, 8.1, 10.493], [0.188, 3.127, 15.429], [2.124, 9.438, 10.757], [7.57, 10.186, 7.376], [7.745, 3.693, 12.832], [2.565, 8.672, 6.603], [6.711, 10.304, 11.391], [9.697, 3.078, 6.534], [8.559, 3.01, 11.63], [2.892, 8.283, 11.578], [3.978, 7.122, 11.843], [2.15, 1.126, 6.003], [9.974, 0.565, 7.44], [9.91, 5.659, 6.41], [6.497, 2.114, 6.763], [3.19, 4.755, 9.983], [7.138, 0.727, 6.193], [8.325, 0.088, 11.336], [8.919, 4.444, 6.882], [8.658, 4.427, 8.501], [4.135, 9.626, 8.706], [7.342, 4.312, 9.408], [5.414, 9.051, 9.46], [0.875, 4.443, 11.826], [6.092, 4.233, 8.378], [1.387, 10.36, 11.849], [2.488, 2.455, 6.899], [8.942, 10.105, 8.259], [6.124, 3.7, 6.835], [1.508, 7.546, 6.12], [8.492, 1.073, 5.348], [7.286, 5.564, 10.417], [9.042, 9.539, 12.342], [9.739, 6.732, 10.362], [3.309, 4.565, 8.364], [6.03, 0.002, 5.247], [0.724, 1.404, 5.27], [3.771, 3.431, 10.748], [3.834, 2.64, 21.718], [5.584, 3.756, 21.999], [0.337, 5.166, 21.517], [5.577, 5.127, 23.468], [9.046, 6.64, 19.598], [7.393, 0.418, 19.459], [7.293, 5.442, 19.386], [7.337, 1.173, 23.108], [7.335, 10.416, 21.526], [3.587, 9.49, 17.742], [2.083, 10.377, 23.48], [5.419, 2.742, 18.086], [7.331, 7.89, 21.709], [5.578, 9.287, 19.632], [2.104, 9.248, 19.832], [0.566, 4.101, 17.929], [2.009, 7.969, 17.932], [3.778, 0.139, 19.444], [0.254, 5.464, 19.442], [2.149, 2.821, 18.372], [3.822, 5.167, 21.517], [9.213, 2.762, 17.942], [9.088, 3.755, 22.002], [9.081, 5.13, 23.469], [3.748, 4.057, 17.988], [5.574, 4.016, 19.912], [9.089, 10.377, 23.478], [5.584, 10.378, 23.482], [5.582, 9.008, 22.009], [3.909, 5.49, 19.416], [3.831, 10.416, 21.525], [2.058, 1.33, 19.765], [0.336, 2.64, 21.719], [3.828, 6.418, 23.102], [2.085, 3.757, 22.005], [0.399, 0.123, 19.412], [0.336, 10.418, 21.521], [0.33, 7.892, 21.712], [5.588, 2.32, 23.528], [2.077, 7.57, 23.532], [9.056, 4.042, 19.766], [5.69, 6.607, 19.618], [3.652, 1.521, 17.822], [3.836, 1.171, 23.108], [8.767, 4.584, 17.028], [10.654, 6.725, 17.587], [5.394, 6.426, 15.836], [2.087, 2.32, 23.536], [5.582, 7.568, 23.53], [3.724, 9.682, 14.358], [6.862, 0.934, 14.062], [7.329, 6.42, 23.098], [2.345, 7.882, 15.989], [7.327, 5.166, 21.513], [5.552, 8.062, 17.934], [9.082, 9.008, 22.005], [0.336, 1.169, 23.109], [0.577, 1.563, 17.668], [6.351, 4.635, 17.733], [9.09, 8.136, 18.191], [7.338, 2.641, 21.715], [9.078, 7.57, 23.529], [9.101, 9.288, 19.88], [2.069, 4.041, 19.951], [2.08, 9.008, 22.006], [3.83, 7.891, 21.718], [0.197, 0.12, 14.251], [2.094, 5.127, 15.682], [2.081, 5.128, 23.479], [9.086, 2.321, 23.535], [5.478, 1.305, 19.581], [0.33, 6.422, 23.102], [0.28, 1.43, 15.73], [5.718, 9.339, 16.29], [8.942, 1.363, 16.306], [7.352, 2.162, 18.271], [7.732, 9.794, 17.804], [0.15, 5.108, 16.12], [2.247, 1.092, 15.461], [7.385, 7.056, 17.624], [3.462, 6.481, 15.194], [5.633, 1.453, 16.363], [7.291, 0.141, 15.86], [5.399, 7.916, 11.881], [3.886, 6.955, 17.962], [6.318, 2.766, 13.796], [6.624, 3.98, 15.294], [2.285, 0.231, 13.54], [1.987, 6.513, 19.446], [9.269, 1.323, 19.53], [3.666, 6.407, 13.249], [8.547, 9.302, 15.042], [6.976, 5.403, 16.196], [9.316, 5.947, 14.904], [0.315, 9.282, 17.877], [4.056, 0.118, 16.08]]}, "run_times": ["melt and quench of 2 cells with the learned potential PET-MAD, 64 runs (168 atoms): 2,033 to 5,583 s each on 4 vCPUs (AMD EPYC, Intel Xeon).", "r²SCAN relaxation, 127 runs (168 atoms): 109 to 1,089 s each on 16 vCPUs (AMD EPYC, Intel Xeon).", "HSE06 single point, 3 runs (168 atoms): 490 to 1,494 s each on 16 vCPUs (AMD EPYC, Intel Xeon)."]}